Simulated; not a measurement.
{"series": "CH3N(C)CH3* → N(CH3)2* + C*, on the clean faces of conductors", "what_changes": "the face", "about": "These values are gathered from the members' own records, and the series may have further members that aren't given here. A pair of members is compared in the methods that have both. The methods disagree on it if two put it in opposite orders, each by more than any stated margin, and it's otherwise too close to tell if one is within that margin. Signs are counted likewise. A percentage is null where the mean size is within the margin. Agreement between methods doesn't show that they're right.", "quantities": [{"quantity": "the reaction's energy, in eV", "methods_and_checks": ["Plane-wave PAW DFT. rev-vdW-DF2 made the structures and vibrations, from starts that learned potentials proposed, and r²SCAN+rVV10, optB88-vdW and RPBE are single points on those structures. optB88-vdW is close kin to rev-vdW-DF2, so their agreement shows little, and RPBE has no dispersion, so it binds large fragments too weakly. A star marks what is adsorbed. Each fragment is alone in its cell on a clean face, where a film that grows is crowded and rough. Energies are electronic, with no zero-point energy unless they say so. Against 9 binding energies of H, O and small molecules on Ru, Rh and Ir, derived from measurements, the mean absolute error was 0.33 eV (29% of the mean size) in rev-vdW-DF2, 0.49 (43%) in r²SCAN+rVV10, 0.33 (29%) in optB88-vdW and 0.29 (25%) in RPBE. In rev-vdW-DF2, all of them were too strong. RPBE's error is mostly that of NH₃ and two alkanes, which it binds too weakly or not at all. In rev-vdW-DF2, 7 differences between them of over 0.2 eV (0.61 on average) were 25% off, and 100% had the right sign. So rev-vdW-DF2 missed our pass mark (0.2 eV and 25%, with differences under 50% off and 85% right in sign). Trends between faces are barely tested. No measured case had a halogen, a precursor or a large ligand, or was on Mo or a compound."], "members": [{"member": "NiAl(110)", "rev-vdW-DF2": 0.26, "r²SCAN+rVV10": 0.25, "optB88-vdW": 0.12, "RPBE": 0.56}, {"member": "RhAl(110)", "rev-vdW-DF2": 1.42, "r²SCAN+rVV10": 1.37, "optB88-vdW": 1.29, "RPBE": 1.91}], "agreement": {"margin": 0.05, "all methods but RPBE": {"on_each_member's_sign": {"agree": 2, "disagree": 0}, "on_each_pair's_order": {"agree": 1, "disagree": 0}}, "all methods": {"on_each_member's_sign": {"agree": 2, "disagree": 0}, "on_each_pair's_order": {"agree": 1, "disagree": 0}}, "r²SCAN+rVV10 against rev-vdW-DF2": {"on_each_member's_sign": {"agree": 2, "disagree": 0}, "on_each_pair's_order": {"agree": 1, "disagree": 0}, "mean_difference": -0.03, "mean_absolute_difference_as_percent_of_the_mean_size": 3.6, "mean_absolute_difference_in_changes_between_members_as_percent_of_their_mean_size": 3.4}, "optB88-vdW against rev-vdW-DF2": {"on_each_member's_sign": {"agree": 2, "disagree": 0}, "on_each_pair's_order": {"agree": 1, "disagree": 0}, "mean_difference": -0.135, "mean_absolute_difference_as_percent_of_the_mean_size": 16.1, "mean_absolute_difference_in_changes_between_members_as_percent_of_their_mean_size": 0.9}, "RPBE against rev-vdW-DF2": {"on_each_member's_sign": {"agree": 2, "disagree": 0}, "on_each_pair's_order": {"agree": 1, "disagree": 0}, "mean_difference": 0.395, "mean_absolute_difference_as_percent_of_the_mean_size": 47.0, "mean_absolute_difference_in_changes_between_members_as_percent_of_their_mean_size": 16.4}}}, {"quantity": "the barrier, as the rise from the reactants to the highest of them, the top and the products, in eV", "methods_and_checks": ["Plane-wave PAW DFT. rev-vdW-DF2 made the structures and vibrations, from starts that learned potentials proposed, and r²SCAN+rVV10, optB88-vdW and RPBE are single points on those structures. optB88-vdW is close kin to rev-vdW-DF2, so their agreement shows little, and RPBE has no dispersion, so it binds large fragments too weakly. A star marks what is adsorbed. Each fragment is alone in its cell on a clean face, where a film that grows is crowded and rough. Energies are electronic, with no zero-point energy unless they say so. Against 15 barriers of small molecules on Ru, Rh, Ir and NiAl, derived from measurements (three are those of functionals that match molecular beams, one of them RPBE), the mean absolute error was 0.41 eV (46% of the mean size) in rev-vdW-DF2, 0.50 (55%) in r²SCAN+rVV10, 0.35 (39%) in optB88-vdW and 0.16 (18%) in RPBE. On average rev-vdW-DF2 put the 7 from the gas 0.56 eV (77%) too low, the 5 splittings on the surface 0.29 eV (31%) too low and the 3 recombinations 0.28 eV (22%) too high. In rev-vdW-DF2, 29 differences between them of over 0.2 eV (0.87 on average) were 58% off, and 86% had the right sign. So rev-vdW-DF2 missed our pass mark (0.2 eV and 25%, with differences under 50% off and 85% right in sign). RPBE met it. Trends between faces are barely tested. No measured case had a halogen, a precursor or a large ligand, or was on Mo or a silicide."], "members": [{"member": "NiAl(110)", "rev-vdW-DF2": 0.93, "r²SCAN+rVV10": 1.01, "optB88-vdW": 0.82, "RPBE": 1.09}, {"member": "RhAl(110)", "rev-vdW-DF2": 1.86, "r²SCAN+rVV10": 1.97, "optB88-vdW": 1.74, "RPBE": 1.91}], "agreement": {"margin": 0.05, "all methods but RPBE": {"on_each_member's_sign": {"agree": 2, "disagree": 0}, "on_each_pair's_order": {"agree": 1, "disagree": 0}}, "all methods": {"on_each_member's_sign": {"agree": 2, "disagree": 0}, "on_each_pair's_order": {"agree": 1, "disagree": 0}}, "r²SCAN+rVV10 against rev-vdW-DF2": {"on_each_member's_sign": {"agree": 2, "disagree": 0}, "on_each_pair's_order": {"agree": 1, "disagree": 0}, "mean_difference": 0.095, "mean_absolute_difference_as_percent_of_the_mean_size": 6.8, "mean_absolute_difference_in_changes_between_members_as_percent_of_their_mean_size": 3.2}, "optB88-vdW against rev-vdW-DF2": {"on_each_member's_sign": {"agree": 2, "disagree": 0}, "on_each_pair's_order": {"agree": 1, "disagree": 0}, "mean_difference": -0.115, "mean_absolute_difference_as_percent_of_the_mean_size": 8.2, "mean_absolute_difference_in_changes_between_members_as_percent_of_their_mean_size": 1.1}, "RPBE against rev-vdW-DF2": {"on_each_member's_sign": {"agree": 2, "disagree": 0}, "on_each_pair's_order": {"agree": 1, "disagree": 0}, "mean_difference": 0.105, "mean_absolute_difference_as_percent_of_the_mean_size": 7.5, "mean_absolute_difference_in_changes_between_members_as_percent_of_their_mean_size": 11.8}}}]}